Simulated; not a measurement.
{"formula": "Co5Al4Si", "space_group": "P4/mmm", "property": "surface energy and work function", "of": {"face": "(1 0 0)", "terminations": ["5 Co, with Al4Si at 1.40 Å beneath it as cut", "Al4Si, with 5 Co at 1.40 Å beneath it as cut"]}, "method": {"name": "r²SCAN on a slab", "program": "dft", "known_error": "In our r²SCAN tests on four faces of Fe and Ni, work functions were 0.25 to 1.0 eV too low, and Fe's mean surface energy matched measurement; other magnets' are untested."}, "notes": ["The slab was started in the crystal's magnetic order, and no other was tried at the face.", "The surface stress is rough: in our test on one face of a metal, it went from 0.8 to 1.9 N/m with the mesh and the thickness.", "The moments are sizes, for each element's outermost atoms, however deep those lie. Each is within a sphere whose radius is about 0.4 of its atom's shortest bond, so a change in that bond at the face changes the value by that alone.", "The cut breaks 40.3 Co–Al (2.44 to 2.49 Å), 12.6 Co–Co (2.81 Å), 10.1 Al–Al (2.81 Å) and 10.1 Co–Si (2.37 Å) bonds per nm², for the two new faces together.", "The slab's two sides differ, so its energy and stress are their means, and any pair of numbers is in the order of the terminations.", "The slab is bare and stoichiometric. A learned potential (PET-OMat) chose its cut and starting positions, from which r²SCAN relaxed it, with its middle held. A reconstruction may have been missed, and no other thickness was tried.", "The remaining notes are on the crystal's structure and ground state.", "r²SCAN puts the magnetic metals Cr, Fe and Co too low in energy beside many of their compounds, so one that has been made can seem unstable, most of all where that element is among its competing phases.", "r²SCAN can give a metal moments that are too large, or that the real one lacks, and can choose the wrong order."], "caution": "The crystal's structure or ground state is in some doubt; see the notes after the results.", "structure": {"cell": {"a": 2.806, "c": 14.143}, "sites": [["Co", "1a", 0, 0, 0], ["Co", "2g", 0, 0, 0.202], ["Co", "2g", 0, 0, 0.4081], ["Al", "2h", 0.5, 0.5, 0.1015], ["Al", "2h", 0.5, 0.5, 0.3022], ["Si", "1d", 0.5, 0.5, 0.5]], "relaxed_in": "r²SCAN", "starting_structure": "a calculated one from the Alexandria database", "slab": {"atoms": 40, "thickness_A": 11.2, "surface_cell": {"a": 2.81, "b": 14.14, "gamma": 90.0}}}, "values": {"mean_surface_energy_J_per_m2": 2.71, "work_function_eV": [4.33, 3.91], "mean_tensile_surface_stress_averaged_over_directions_N_per_m": 2.5, "outer_atoms_move_out_from_slab_middle_A": [{"Co": {"least": 0.05, "greatest": 0.19}}, {"Al": -0.02, "Si": -0.09}], "moment_within_spheres_of_topmost_atoms_μB": [{"Co": 1.71}, {"Co": 0.83}], "their_moment_within_spheres_in_the_crystal_μB": [{"Co": {"least": 0.03, "greatest": 0.73}}, {"Co": {"least": 0.03, "greatest": 0.73}}]}, "ground_state": {"method": "r²SCAN", "program": "dft", "energy_above_hull_meV_per_atom": 15, "magnetic_order": "ferromagnetic", "kind_of_order_is_decided_in_this_method": false}, "notes_on_the_results": {"notes": ["The remaining notes are on the crystal's structure and ground state.", "The magnetic order is undecided, since the lowest states are too close to rank with confidence."]}, "run_times": {"this_property": ["The learned potential PET-OMat, first guess at the structure, which DFT may not use (10 atoms): 9 s on 4 vCPUs (Intel Xeon).", "The learned potential PET-OMat, screening and relaxations of candidate slabs, 3 runs (at most 96 atoms): from 38 s (1 face) to 1.9 min (15 faces) on 16 vCPUs (AMD EPYC), summing to 3.4 min.", "r²SCAN relaxation in a fixed cell, 3 runs (spin-polarised, cell with vacuum): from 15 s (10 atoms, 169 k-points, 5 steps) to 5.3 min (60 atoms, 30 k-points, 5 steps) on 16 vCPUs, summing to 9.3 min.", "r²SCAN relaxation in a fixed cell, 2 runs (20 atoms, 100 k-points, spin-polarised, cell with vacuum, 4 steps): 1.8 min each on 4 vCPUs (Intel Xeon 6975P-C).", "r²SCAN single point (60 atoms, 56 k-points, spin-polarised, cell with vacuum): 10 s on one H100 GPU.", "r²SCAN single point, 4 runs (spin-polarised): from 82 s (20 atoms, 980 k-points) to 3.4 min (10 atoms, 1,848 k-points) on 4 vCPUs (Intel Xeon), summing to 8.0 min.", "r²SCAN single point, 3 runs (spin-polarised): from 30 s (10 atoms, 2,000 k-points) to 86 s (40 atoms, 80 k-points, cell with vacuum) on 16 vCPUs, summing to 2.7 min.", "Together these used 4.9 vCPU-hours and 10 s of an H100.", "These runs were for 4 cuts of its faces together."]}}